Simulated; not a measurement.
{"formula": "SnTe3O8", "space_group": "Ia-3", "property": "point defect", "of": {"defect": "O vacancy", "site": ["O", "16c", 0.1662, 0.1662, 0.1662]}, "method": {"name": "r²SCAN supercell at one k-point, searched from several starting structures in PBEsol, corrected for its size, and set against HSE06's band edges", "program": "VASP 6.6.1, with our DFT code for the band edges and the permittivity, and pydefect 0.10.1 for the correction", "known_error": "Seven anion vacancies' levels were 0.6 eV from measured ones on average; formation energies were 0.5 eV off for Schottky and Frenkel pairs, nearly all in halides, and a like calculation of neutral oxygen vacancies was 0.8 eV off."}, "notes": ["The remaining notes are on the crystal's structure and ground state.", "The gap in r²SCAN is typically 20 to 30% too narrow, by our tests."], "caution": "Some of these results are doubtful; see the notes after them.", "structure": {"cell": {"a": 11.256}, "sites": [["Sn", "8a", 0, 0, 0], ["Te", "24d", 0.2024, 0, 0.25], ["O", "16c", 0.1662, 0.1662, 0.1662], ["O", "48e", 0.0674, 0.1391, 0.5966]], "relaxed_in": "r²SCAN", "starting_structure": "a measured one from the Crystallography Open Database"}, "values": {"host_band_gap_eV": 4.65, "stable_charges": [2, 0], "further_charges_may_be_stable": true, "transition_levels": [{"charges": "+2/0", "above_valence_band_eV": 2.73, "below_conduction_band_eV": 1.92}], "formation_energy_with_fermi_level_at_valence_band_top_eV": {"+2": -3.85, "+1": -0.77, "0": 1.61}, "formation_energy_with_fermi_level_in_mid_gap_eV": 0.8, "growth_for_these_energies": {"favours_the_defect": "most", "chemical_potentials_from_elements_at_0_K_eV": {"O": -1.62}, "in_equilibrium_with": ["elemental Te", "solid SnO₂ from the Materials Project"]}, "opposite_growth": {"chemical_potentials_from_elements_at_0_K_eV": {"O": -1.1}, "in_equilibrium_with": ["O₂ gas at 1000 K and 1 bar"], "adds_to_formation_energy_eV": 0.52}, "capture_of_a_carrier": {"charge_before": 0, "captures": "hole", "zero_phonon_line_eV": 2.38, "relaxation_energy_eV": 1.14, "mean_phonon_energy_meV": 43, "huang_rhys_factor": 26.6, "classical_barrier_to_nonradiative_capture_eV": 0.34, "emission_peak_if_radiative_eV": 1.24, "emission_width_at_300_K_eV": 0.63}}, "ground_state": {"method": "r²SCAN", "program": "our DFT code", "energy_above_hull_meV_per_atom": 0, "magnetic_order": "none"}, "notes_on_the_results": {"notes": ["Charges from +2 to −4 were calculated, in a supercell of 48 atoms whose images lie 9.7 Å apart. There, at one mean-value k-point, away from Γ, VASP relaxed 18 defect structures with PBEsol, and then, with r²SCAN, the best at each charge that the defect held. A relaxation stops, often at its first step in the second functional, once it is predicted to gain under 4 meV more in the first or 8 meV in the second, and that gain is counted. One that runs out of steps may have up to 50 meV left. The size correction (after Kumagai and Oba) uses a static permittivity of 64. Of two sites it is on the one that is lowest at a charge of +2, by 0.51 eV in PBEsol. Its other charges were started only there, and on another site its levels may differ.", "Aligned by the mean electrostatic potential, HSE06's valence-band top lies 0.57 eV below r²SCAN's, and its conduction-band bottom 0.26 eV above r²SCAN's, whose gap is 3.82 eV with the supercell's settings. These values leave out spin–orbit coupling, which narrows the ground state's gap by 0.05 eV. Unless it is said below, a deep level stays put while those edges move, so its depth changes by that edge's shift.", "The level (+2/0) takes more than one electron at once (negative U), and there the charge +1 lies 0.35 eV higher.", "At a charge of +2, its 3 nearest Te (at first 2.13 Å away) move about 0.3 Å outwards, and its 3 nearest O (at first 2.58 Å away) move about 0.05 Å inwards. At a charge of 0, its 3 nearest Te (at first 2.13 Å away) move by up to 0.3 Å outwards and 0.7 Å inwards, and its 3 nearest O (at first 2.58 Å away) move by under 0.05 Å on average. At a charge of −4, one Te atom nearby moves 1.3 Å towards the site, and then has 1 O at 2.33 Å and 2 Te at 2.76 Å.", "At a charge of −2 it or the atoms near it can rearrange, but the best such structure that was found misses being stable by 0.22 eV where it comes nearest: one Te atom nearby moves 1.0 Å towards the site, and then has 2 O at 1.96 to 2.06 Å.", "At a charge of 0 the defect can capture a hole from the valence-band top, which frees 2.38 eV. The atoms then move, by 6.1 amu^½ Å in mass-weighted distance, and give 1.14 eV to phonons, so the emission peaks at 1.24 eV. Of that relaxation, 0.44 eV is the correction for the cell's size, mostly for the ions' polarisation beyond it. The motion and its forces are only those within the cell. By the forces that set off that motion, the phonons' mean energy is 43 meV, and so the Huang–Rhys factor is 27. That makes the band 0.52 eV wide at half its height in the cold, and 0.63 eV at 300 K. The two states' parabolas cross 0.34 eV up, which is the classical barrier to capture without light. Any error in HSE06's gap passes into these energies. This capture is at the level (+1/0), 2.38 eV above the valence-band top and 2.27 eV below the conduction-band bottom. That isn't among the levels above, since the state at a charge of +1 misses being stable by 0.35 eV where it comes nearest. In that state, with one unpaired electron and 53% of the atoms' spin on one Te, its 3 nearest Te (at first 2.13 Å away) move by up to 0.3 Å outwards and 0.2 Å inwards, and its 3 nearest O (at first 2.58 Å away) move by under 0.05 Å on average. Stiff modes rule the phonons' mean energy, so the Huang–Rhys factor is a lower bound. The hole is taken from its band's edge, though by this method it first traps itself in this crystal, by 0.71 eV, which would lower the zero-phonon line by as much. In our tests in GaN, this method's emission peaks were 0.15 to 0.9 eV too low.", "At a charge of −4 the defect has more electrons than its kind usually holds. The extra electrons may be trapped on the host's atoms beside it, and no run shows whether they would be lower if trapped far away.", "A charge more negative than −2 would be unusual for this defect, and isn't counted. Whether a charge more negative than 0 is stable isn't known, since that turns on an energy that this method can't give.", "These numbers aren't settled, and are only for information. With the Fermi level at the valence-band top, the formation energy came out at 5.68 eV at a charge of −1, 9.34 eV at −2, 13.26 eV at −3 and 16.63 eV at −4. Counted from the valence-band top, the runs put the level (0/−4) at 3.75 eV.", "O₂ is taken as no richer than at 1000 K and 1 bar, and all else is at 0 K. With the Fermi level less than 1.93 eV above the valence-band top its energy is below zero, so it would form until it had pushed the Fermi level back.", "Only the nearest neighbours are listed, so longer bonds may be left out. HSE06 often makes so wide a gap too narrow, by a few tenths of an eV or, in the widest, by over 2 eV, so levels may lie further from one edge or both than is given, and one just inside the true gap may be missed. The edges' error also passes into the formation energies of charged states, and of those with a shallow or localised carrier."]}, "run_times": {"this_property": ["Our DFT code, r²SCAN single point (48 atoms, 3×3×3 k-mesh): 22 s on 4 vCPUs (Intel Xeon).", "Our DFT code, HSE06 single point (48 atoms, 2×2×2 k-mesh): 2.0 min on 16 vCPUs (Intel Xeon).", "Our DFT code, r²SCAN single point with band energies (48 atoms, 3×3×3 k-mesh, bands at 4 k-points): 21 s on 16 vCPUs (AMD EPYC).", "Our DFT code, r²SCAN DFPT Γ-point phonons, permittivity and Born charges with their ground state (48 atoms, 3×3×3 k-mesh, further k-points of its own for the field's response): 3.2 min on 16 vCPUs (AMD EPYC).", "pydefect, finite-size charge corrections, 23 runs: 2 to 3 s each on 4 vCPUs, summing to 55 s.", "Its runs, timed or not, include those on the perfect crystal, and any on an element, but not those behind its hull of competing phases."]}}